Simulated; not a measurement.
{"formula": "Bi3B5O12", "space_group": "Pnma", "property": "point defect", "of": {"defect": "N on O's site", "site": ["O", "4c", 0.276, 0.25, 0.5532]}, "method": {"name": "HSE06 supercell at one k-point, with the atoms held where r²SCAN+rVV10 left them after a search in PBEsol, and corrected for its size", "program": "VASP 6.6.1, with our DFT code for the band gap and the permittivities, and pydefect 0.10.1 for the correction"}, "notes": ["Only the nearest neighbours are listed, so longer bonds may be left out.", "The remaining notes are on the crystal's structure and ground state.", "Without spin–orbit coupling, a wide gap in r²SCAN+rVV10 of an oxide of Bi is typically within about 10% of the measured edge of absorption.", "With spin–orbit coupling a gap in r²SCAN+rVV10 is usually too narrow, so it needn't be nearer the real one than the gap without."], "caution": "Some of these results are doubtful; see the notes after them.", "values": {"host_band_gap_eV": 4.7, "stable_charges": [3, 2, 1, -1], "transition_levels": [{"charges": "+3/+2", "above_valence_band_eV": 0.09, "below_conduction_band_eV": 4.61}, {"charges": "+2/+1", "above_valence_band_eV": 1.36, "below_conduction_band_eV": 3.34}, {"charges": "+1/-1", "above_valence_band_eV": 1.43, "below_conduction_band_eV": 3.27}]}, "structure": {"cell": {"a": 6.524, "b": 7.714, "c": 18.446}, "sites": [["Bi", "4c", 0.0374, 0.25, 0.1857], ["Bi", "8d", 0.0136, 0.5149, 0.5968], ["B", "4c", 0.2043, 0.25, 0.9888], ["B", "4c", 0.3315, 0.25, 0.4812], ["B", "4c", 0.4352, 0.25, 0.6109], ["B", "8d", 0.1285, 0.5954, 0.2313], ["O", "4c", 0.0291, 0.25, 0.0405], ["O", "4c", 0.1378, 0.25, 0.9141], ["O", "4c", 0.1849, 0.25, 0.4265], ["O", "4c", 0.276, 0.25, 0.5532], ["O", "4c", 0.3399, 0.25, 0.1476], ["O", "4c", 0.3789, 0.25, 0.7692], ["O", "8d", 0.1126, 0.5932, 0.1569], ["O", "8d", 0.1488, 0.057, 0.2666], ["O", "8d", 0.1739, 0.5914, 0.5011]], "relaxed_in": "r²SCAN+rVV10", "starting_structure": "a calculated one from the Materials Project"}, "ground_state": {"method": "r²SCAN+rVV10", "program": "our DFT code", "energy_above_hull_meV_per_atom": 16, "magnetic_order": "none"}, "notes_on_the_results": {"notes": ["Charges from +3 to −1 were calculated, in a supercell of 160 atoms whose images lie 10.1 Å apart. There, at one mean-value k-point, away from Γ, VASP relaxed 18 defect structures with PBEsol, and then, with r²SCAN+rVV10, the best at each charge that the defect held. A relaxation stops, often at its first step in the second functional, once it is predicted to gain under 4 meV more in the first or 8 meV in the second, and that gain is counted. One that runs out of steps may have up to 50 meV left. The size correction (after Kumagai and Oba) uses a static permittivity of 9.3 to 16.3 by axis. Of three sites it is on the one that is lowest at a charge of −1, by 0.10 and 0.28 eV in PBEsol. Its other charges were started only there, and on another site its levels may differ. Of the nine sites that O has, only three were calculated.", "VASP then ran HSE06 on five of the defect's structures and on the perfect cell, with the atoms held. Those are the states that were stable in r²SCAN or might become so, and the hybrid hasn't tested any other charge. The valence-band top is the perfect cell's highest level, moved by r²SCAN's step from its k-point to the true top, and the gap of 4.7 eV is HSE06's by our DFT code. These values leave out spin–orbit coupling, which narrows the ground state's gap by 0.42 eV.", "As the Fermi level rises through the gap, the defect's charge goes from +3 to +2, then +1, then −1. (+3/+2) lies 0.09 eV above the valence-band top and 4.61 eV below the conduction-band bottom. (+2/+1) lies 1.36 eV above the valence-band top and 3.34 eV below the conduction-band bottom. (+1/−1) lies 1.43 eV above the valence-band top and 3.27 eV below the conduction-band bottom. It takes more than one electron at once (negative U), and there the charge 0 lies 0.23 eV higher.", "Counting from the valence-band top, the study from r²SCAN+rVV10's energies, in the same gap, has (+3/+2) at 0.17 eV; (+2/+1) at 1.26 eV; (+1/−1) at 1.36 eV.", "At a charge of −1, it has 2 B at 1.43 to 1.51 Å, where O had 2 B at 1.38 to 1.49 Å. At a charge of +1, it has 2 B at 1.47 to 1.56 Å and 1 O at 1.52 Å, where O had 2 B at 1.38 to 1.49 Å, and lies 0.3 Å off the site, and one O atom has moved 1.1 Å towards the defect's site. At a charge of +2, with one unpaired electron and 86% of the atoms' spin on one N and one O, it has 1 O at 1.34 Å and 2 B at 1.49 to 1.60 Å, where O had 2 B at 1.38 to 1.49 Å, and lies 0.5 Å off the site, and one O atom has moved 1.1 Å towards the defect's site. At a charge of +3, it has 1 O at 1.25 Å and 2 B at 1.54 to 1.67 Å, where O had 2 B at 1.38 to 1.49 Å, and lies 0.6 Å off the site, and one O atom has moved 1.3 Å towards the defect's site.", "At a charge of +3, HSE06 leaves a force of 1.9 eV/Å, net of any in the perfect cell, on an atom, so that state might gain up to some tenths of an eV by relaxing.", "That near the valence-band top, and at so high a charge, (+3/+2) may not lie in the gap at all, given the error of the correction for the cell's size.", "In the study in r²SCAN, the last hole at a charge of +3 is bound hardly more deeply, if at all, than one that traps itself in the perfect crystal, which gains 0.62 eV with its self-interaction avoided. So it may belong or pass to the host, and that charge may not be stable. In such a compound of Bi, HSE06's gap may be too wide as well as too narrow, and the levels' depths err with it.", "The remaining notes are on the crystal's structure and ground state.", "The ground state's band edges weren't searched for again with spin–orbit coupling, so its gap with that may be too wide."], "on_the_method": {"known_error": "Only two deep acceptors' levels were checked, which were 0.06 and 0.13 eV deeper than measured."}}, "run_times": {"this_property": ["Our DFT code, r²SCAN single point, 2 runs (80 atoms): 17 s (12 k-points) and 36 s (48 k-points) on 16 vCPUs (AMD EPYC).", "Our DFT code, r²SCAN single point with band energies, 3 runs (80 atoms, 12 k-points): from 23 s (bands at 7 k-points) to 51 s (bands at 22 k-points) on 16 vCPUs, summing to 1.7 min.", "Our DFT code, HSE06 single point with band energies (80 atoms, 9 k-points, bands at 5 k-points): 8.7 min on 32 vCPUs (AMD EPYC).", "Our DFT code, r²SCAN single point with band energies (80 atoms, 30 k-points, bands at 4 k-points): 28 s on 16 vCPUs (Intel Xeon Platinum 8375C).", "Our DFT code, r²SCAN DFPT Γ-point phonons, permittivity and Born charges with their ground state (80 atoms, 12 k-points, further k-points of its own for the field's response): 4.8 min on 16 vCPUs (AMD EPYC).", "pydefect, finite-size charge corrections, 25 runs: 2 to 5 s each on 4 vCPUs, summing to 74 s.", "Its runs, timed or not, include those on the perfect crystal, and the semilocal search for the defect's structures."]}}